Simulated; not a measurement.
{"formula": "NaPrTiO4", "space_group": "P4/nmm", "property": "elastic stiffness", "method": {"name": "r²SCAN, from the stresses under strains of about 1% with the atoms relaxed, at 0 K", "program": "our DFT code", "known_error": "In our tests of r²SCAN on semiconductors and insulators without moments, the bulk modulus was typically 6% from the measured one (167 crystals), and the shear modulus 4%, mostly too high (57)."}, "notes": ["The constants are the independent ones, in Voigt's notation, with x along a and y in the plane of a and b.", "The first three moduli are a polycrystal's, as Hill's means of Reuss's and Voigt's bounds, and they give the sound speeds and the Debye temperature. The hydrostatic bulk modulus is a single crystal's, in the limit of zero pressure. The minimum conductivity is Cahill's estimate of what vibrations alone would carry in the same solid fully disordered, at high temperature, and isn't the crystal's.", "An elastically stable crystal can still have unstable vibrations.", "With 4f held in the core, any softening from those electrons' order or their response to a strain is left out. In our tests on 19 such crystals of trivalent lanthanides, eight of them elements, the bulk modulus was typically 4% from the measured one.", "The remaining notes are on the crystal's structure and ground state.", "Pr is calculated as trivalent, with its 4f electrons held in the core, so their moment and levels are left out. Its PAW file is pslibrary's, regenerated with an added f projector that was set by agreement with VASP.", "Pr's filled 4f level can really lie above the anions' bands, and narrow the gap greatly.", "The gap in r²SCAN is usually too narrow, unless a real 4f level lies inside it."], "values": {"bulk_modulus_GPa": 125, "shear_modulus_GPa": 57.1, "young_modulus_GPa": 149, "poisson_ratio": 0.3, "elastically_stable": true, "elastic_constants_GPa": {"C11": 224, "C12": 63.8, "C13": 98.7, "C33": 159, "C44": 52.7, "C66": 78.3}, "density_g_per_cm3": 5.02, "hydrostatic_bulk_modulus_GPa": 125, "bulk_modulus_bounds_GPa": [125, 126], "shear_modulus_bounds_GPa": [54.3, 59.8], "universal_anisotropy_index": 0.51, "bulk_over_shear_modulus": 2.19, "young_moduli_along_x_y_z_GPa": [163, 163, 91.0], "linear_compressibilities_along_x_y_z_per_TPa": [2.29, 2.29, 3.46], "longitudinal_sound_speed_km_per_s": 6.33, "transverse_sound_speed_km_per_s": 3.37, "mean_sound_speed_km_per_s": 3.77, "debye_temperature_K": 477, "minimum_lattice_thermal_conductivity_W_per_m_K": 1.3}, "structure": {"origin_choice": 2, "cell": {"a": 3.734, "c": 13.087}, "sites": [["Na", "2c", 0.25, 0.25, 0.0826], ["Pr", "2c", 0.25, 0.25, 0.3903], ["Ti", "2c", 0.25, 0.25, 0.7749], ["O", "2c", 0.25, 0.25, 0.5715], ["O", "2c", 0.25, 0.25, 0.9081], ["O", "4f", 0.75, 0.25, 0.262]], "relaxed_in": "r²SCAN", "starting_structure": "a calculated one from the Materials Project"}, "ground_state": {"method": "r²SCAN", "program": "our DFT code", "energy_above_hull_meV_per_atom": 0, "magnetic_order_without_4f_moments": "none"}, "run_times": {"this_property": ["Our DFT code, r²SCAN relaxation in a fixed cell for the elastic constants, 4 runs (14 atoms, 128 k-points, 6 steps): 14 to 18 s each on 16 vCPUs (AMD EPYC), summing to 63 s.", "Our DFT code, r²SCAN relaxation in a fixed cell for the elastic constants (14 atoms, 128 k-points, 2 steps): 18 s on 4 vCPUs (AMD EPYC).", "Together these used 18 vCPU-minutes."]}}